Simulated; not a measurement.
{"formula": "Cu3AsSe4", "space_group": "I-42m", "property": "pair of antisites", "of": {"defect": "As and Cu on each other's sites", "charge": 0}, "method": {"name": "r²SCAN supercell, relaxed in a fixed cell", "program": "dft", "known_error": "It wasn't checked against measurement; in seven tests a larger cell changed it by up to 0.34 eV, and may change it by more where the two atoms aren't neighbours or leave their sites."}, "notes": ["Two nearby atoms of unlike elements, from among As and Cu, were exchanged in a supercell of 48 atoms that repeats every 10.4 Å, and all atoms were relaxed in the fixed cell.", "An element's sites are numbered in the order in which the structure lists them.", "The remaining notes are on the crystal's structure and ground state.", "r²SCAN puts Cu's and Ag's filled d levels too high, so such a compound's gap is typically 0.6 to 1.1 eV too narrow, and can close."], "caution": "The crystal's structure or ground state is in some doubt; see the notes after the results.", "values": {"energy_to_exchange_two_nearby_atoms_eV": 1.18}, "structure": {"cell": {"a": 5.566, "c": 11.049}, "sites": [["Cu", "2a", 0, 0, 0], ["Cu", "4d", 0, 0.5, 0.25], ["As", "2b", 0, 0, 0.5], ["Se", "8i", 0.2462, 0.2462, 0.1289]], "relaxed_in": "r²SCAN", "starting_structure": "a calculated one from the Materials Project"}, "ground_state": {"method": "r²SCAN", "program": "dft", "energy_above_hull_meV_per_atom": 0, "magnetic_order": "none"}, "notes_on_the_results": {"notes": ["The cheapest pair is As–Cu2 (3.92 Å), whose exchange takes 1.18 eV.", "The mean distance to the atoms that were nearest to each site goes from 2.45 to 2.36 Å with Cu on As's site (4 Se) and from 2.38 to 2.54 Å with As on Cu2's site (4 Se, which end at 2.37 to 2.95 Å). The distances that shorten by 0.4 Å or more, to under 3.6 Å, are 1 Cu–Cu from 3.92 to 3.48 Å and 1 Se–Se from 3.88 to 3.38 Å.", "A learned potential (PET-OMat) gave DFT its first guesses, and found no other low minimum by pushing the atoms around this pair, leaving aside any in which it goes back. Also relaxed: As–Cu1 (3.94 Å), 0.06 eV higher.", "The remaining notes are on the crystal's structure and ground state.", "Learned potentials relaxed some other structures of this formula and put them higher, and DFT didn't calculate them, so one may still be lower."]}, "run_times": {"this_property": ["The learned potential PET-OMat, relaxations of a supercell with an antisite pair (48 atoms, 2 defect positions): 38 s on 16 vCPUs (AMD EPYC).", "r²SCAN relaxation in a fixed cell, 3 runs (48 atoms, 3×3×3 k-mesh): from 95 s (5 steps) to 13 min (7 steps) on 16 vCPUs, summing to 18 min.", "r²SCAN single point, 4 runs: from 56 s (8 atoms, 1,050 k-points) to 4.1 min (48 atoms, 175 k-points) on 16 vCPUs (AMD EPYC), summing to 10 min.", "r²SCAN single point, 3 runs (48 atoms): from 6 s (3×3×3 k-mesh, spin-polarised) to 11 s (175 k-points) on one H100 GPU, summing to 24 s.", "r²SCAN single point (8 atoms, 162 k-points): 50 s on 4 vCPUs (Intel Xeon Platinum 8488C).", "Together these used 7.8 vCPU-hours and 24 s of an H100.", "Its runs, timed or not, include those on the perfect crystal."]}}